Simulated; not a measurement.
{"series": "Ions by the loss of StBu from MMe2(StBu), in the gas", "what_changes": "the central atom, M", "about": "These values are gathered from the members' own records, and the series may have further members that aren't given here. A pair of members is compared in the methods that have both. The methods disagree on it if two put it in opposite orders, each by more than any stated margin, and it's otherwise too close to tell if one is within that margin. Signs are counted likewise. A percentage is null where the mean size is within the margin. Agreement between methods doesn't show that they're right.", "quantities": [{"quantity": "the threshold at 0 K of dissociative attachment, with the electron on what is lost, in eV", "methods_and_checks": ["A threshold is the least energy that an electron has to bring for the parts at rest, with no barrier or resonance calculated, and a negative one means that the step gives out energy. Single points in PySCF, in a triple-zeta basis with diffuse functions (quadruple zeta for CCSD(T)), on ωB97X-D3(BJ) structures, with a shared spin–orbit shift and, unless the value is vertical, zero-point energy. A member may never have been made. Each ion has the lowest form that any start reached. Other isomers weren't searched for, and may lie lower. Thresholds of attachment aren't checked against measurements."], "members": [{"member": "e⁻ + BMe2(StBu) → BMe2 + StBu⁻", "ωB97M-V": 2.5, "PBE0-D3(BJ)": 2.49, "r²SCAN-D4": 2.34, "B2GP-PLYP-D3(BJ)": 2.48, "CCSD(T)": 2.46}, {"member": "e⁻ + AlMe2(StBu) → AlMe2 + StBu⁻", "ωB97M-V": 2.01, "PBE0-D3(BJ)": 1.93, "r²SCAN-D4": 1.87, "B2GP-PLYP-D3(BJ)": 1.98, "CCSD(T)": 1.95}, {"member": "e⁻ + GaMe2(StBu) → GaMe2 + StBu⁻", "ωB97M-V": 1.56, "PBE0-D3(BJ)": 1.63, "r²SCAN-D4": 1.56, "B2GP-PLYP-D3(BJ)": 1.68}, {"member": "e⁻ + InMe2(StBu) → InMe2 + StBu⁻", "ωB97M-V": 1.18, "PBE0-D3(BJ)": 1.21, "r²SCAN-D4": 1.11, "B2GP-PLYP-D3(BJ)": 1.25}], "agreement": {"margin": 0.05, "all methods": {"on_each_member's_sign": {"agree": 4, "disagree": 0}, "on_each_pair's_order": {"agree": 6, "disagree": 0}}, "PBE0-D3(BJ) against ωB97M-V": {"on_each_member's_sign": {"agree": 4, "disagree": 0}, "on_each_pair's_order": {"agree": 6, "disagree": 0}, "mean_difference": 0.0025, "mean_absolute_difference_as_percent_of_the_mean_size": 2.6, "mean_absolute_difference_in_changes_between_members_as_percent_of_their_mean_size": 11.1}, "r²SCAN-D4 against ωB97M-V": {"on_each_member's_sign": {"agree": 4, "disagree": 0}, "on_each_pair's_order": {"agree": 6, "disagree": 0}, "mean_difference": -0.0925, "mean_absolute_difference_as_percent_of_the_mean_size": 5.1, "mean_absolute_difference_in_changes_between_members_as_percent_of_their_mean_size": 12.5}, "B2GP-PLYP-D3(BJ) against ωB97M-V": {"on_each_member's_sign": {"agree": 4, "disagree": 0}, "on_each_pair's_order": {"agree": 6, "disagree": 0}, "mean_difference": 0.035, "mean_absolute_difference_as_percent_of_the_mean_size": 3.3, "mean_absolute_difference_in_changes_between_members_as_percent_of_their_mean_size": 12.2}, "CCSD(T) against ωB97M-V": {"on_each_member's_sign": {"agree": 2, "disagree": 0}, "on_each_pair's_order": {"agree": 1, "disagree": 0}, "mean_difference": -0.05, "mean_absolute_difference_as_percent_of_the_mean_size": 2.2, "mean_absolute_difference_in_changes_between_members_as_percent_of_their_mean_size": 4.1}}}, {"quantity": "the threshold at 0 K of dissociative ionisation, in eV", "methods_and_checks": ["A threshold is the least energy that an electron has to bring for the parts at rest, with no barrier or resonance calculated, and a negative one means that the step gives out energy. Single points in PySCF, in a triple-zeta basis with diffuse functions (quadruple zeta for CCSD(T)), on ωB97X-D3(BJ) structures, with a shared spin–orbit shift and, unless the value is vertical, zero-point energy. A member may never have been made. Each ion has the lowest form that any start reached. Other isomers weren't searched for, and may lie lower. The check that follows covers only the members that are marked as within it. On 16 measured thresholds of dissociative ionisation (of halomethanes, three hydrides and three carbonyls), ωB97M-V is off by a mean of 0.25 eV (2.1%), which passes the limit of 3% that was set beforehand, as do its trends."], "members": [{"member": "e⁻ + BMe2(StBu) → BMe2⁺ + StBu + 2 e⁻", "ωB97M-V": 10.41, "PBE0-D3(BJ)": 10.48, "r²SCAN-D4": 10.4, "B2GP-PLYP-D3(BJ)": 10.44, "CCSD(T)": 10.6}, {"member": "e⁻ + AlMe2(StBu) → AlMe2⁺ + StBu + 2 e⁻", "ωB97M-V": 10.05, "PBE0-D3(BJ)": 10.05, "r²SCAN-D4": 10.08, "B2GP-PLYP-D3(BJ)": 10.05, "CCSD(T)": 10.19}, {"member": "e⁻ + GaMe2(StBu) → GaMe2⁺ + StBu + 2 e⁻", "ωB97M-V": 9.49, "PBE0-D3(BJ)": 9.46, "r²SCAN-D4": 9.52, "B2GP-PLYP-D3(BJ)": 9.52}, {"member": "e⁻ + InMe2(StBu) → InMe2⁺ + StBu + 2 e⁻", "ωB97M-V": 9.04, "PBE0-D3(BJ)": 8.94, "r²SCAN-D4": 8.96, "B2GP-PLYP-D3(BJ)": 9.01}], "agreement": {"margin": 0.05, "all methods": {"on_each_member's_sign": {"agree": 4, "disagree": 0}, "on_each_pair's_order": {"agree": 6, "disagree": 0}}, "PBE0-D3(BJ) against ωB97M-V": {"on_each_member's_sign": {"agree": 4, "disagree": 0}, "on_each_pair's_order": {"agree": 6, "disagree": 0}, "mean_difference": -0.015, "mean_absolute_difference_as_percent_of_the_mean_size": 0.5, "mean_absolute_difference_in_changes_between_members_as_percent_of_their_mean_size": 11.6}, "r²SCAN-D4 against ωB97M-V": {"on_each_member's_sign": {"agree": 4, "disagree": 0}, "on_each_pair's_order": {"agree": 6, "disagree": 0}, "mean_difference": -0.0075, "mean_absolute_difference_as_percent_of_the_mean_size": 0.4, "mean_absolute_difference_in_changes_between_members_as_percent_of_their_mean_size": 7.9}, "B2GP-PLYP-D3(BJ) against ωB97M-V": {"on_each_member's_sign": {"agree": 4, "disagree": 0}, "on_each_pair's_order": {"agree": 6, "disagree": 0}, "mean_difference": 0.0075, "mean_absolute_difference_as_percent_of_the_mean_size": 0.2, "mean_absolute_difference_in_changes_between_members_as_percent_of_their_mean_size": 4.5}, "CCSD(T) against ωB97M-V": {"on_each_member's_sign": {"agree": 2, "disagree": 0}, "on_each_pair's_order": {"agree": 1, "disagree": 0}, "mean_difference": 0.165, "mean_absolute_difference_as_percent_of_the_mean_size": 1.6, "mean_absolute_difference_in_changes_between_members_as_percent_of_their_mean_size": 13.9}}}, {"quantity": "the threshold at 0 K of dissociative attachment, with the electron on what remains, in eV", "methods_and_checks": ["A threshold is the least energy that an electron has to bring for the parts at rest, with no barrier or resonance calculated, and a negative one means that the step gives out energy. Single points in PySCF, in a triple-zeta basis with diffuse functions (quadruple zeta for CCSD(T)), on ωB97X-D3(BJ) structures, with a shared spin–orbit shift and, unless the value is vertical, zero-point energy. A member may never have been made. Each ion has the lowest form that any start reached. Other isomers weren't searched for, and may lie lower. Thresholds of attachment aren't checked against measurements."], "members": [{"member": "e⁻ + BMe2(StBu) → BMe2⁻ + StBu", "ωB97M-V": 4.49, "PBE0-D3(BJ)": 4.52, "r²SCAN-D4": 4.44, "B2GP-PLYP-D3(BJ)": 4.49, "CCSD(T)": 4.37}, {"member": "e⁻ + AlMe2(StBu) → AlMe2⁻ + StBu", "ωB97M-V": 3.13, "PBE0-D3(BJ)": 3.08, "r²SCAN-D4": 3.1, "B2GP-PLYP-D3(BJ)": 3.15, "CCSD(T)": 3.04}, {"member": "e⁻ + GaMe2(StBu) → GaMe2⁻ + StBu", "ωB97M-V": 2.63, "PBE0-D3(BJ)": 2.67, "r²SCAN-D4": 2.63, "B2GP-PLYP-D3(BJ)": 2.72}, {"member": "e⁻ + InMe2(StBu) → InMe2⁻ + StBu", "ωB97M-V": 1.99, "PBE0-D3(BJ)": 1.98, "r²SCAN-D4": 1.9, "B2GP-PLYP-D3(BJ)": 1.99}], "agreement": {"margin": 0.05, "all methods": {"on_each_member's_sign": {"agree": 4, "disagree": 0}, "on_each_pair's_order": {"agree": 6, "disagree": 0}}, "PBE0-D3(BJ) against ωB97M-V": {"on_each_member's_sign": {"agree": 4, "disagree": 0}, "on_each_pair's_order": {"agree": 6, "disagree": 0}, "mean_difference": 0.0025, "mean_absolute_difference_as_percent_of_the_mean_size": 1.1, "mean_absolute_difference_in_changes_between_members_as_percent_of_their_mean_size": 3.9}, "r²SCAN-D4 against ωB97M-V": {"on_each_member's_sign": {"agree": 4, "disagree": 0}, "on_each_pair's_order": {"agree": 6, "disagree": 0}, "mean_difference": -0.0425, "mean_absolute_difference_as_percent_of_the_mean_size": 1.4, "mean_absolute_difference_in_changes_between_members_as_percent_of_their_mean_size": 3.6}, "B2GP-PLYP-D3(BJ) against ωB97M-V": {"on_each_member's_sign": {"agree": 4, "disagree": 0}, "on_each_pair's_order": {"agree": 6, "disagree": 0}, "mean_difference": 0.0275, "mean_absolute_difference_as_percent_of_the_mean_size": 0.9, "mean_absolute_difference_in_changes_between_members_as_percent_of_their_mean_size": 3.6}, "CCSD(T) against ωB97M-V": {"on_each_member's_sign": {"agree": 2, "disagree": 0}, "on_each_pair's_order": {"agree": 1, "disagree": 0}, "mean_difference": -0.105, "mean_absolute_difference_as_percent_of_the_mean_size": 2.8, "mean_absolute_difference_in_changes_between_members_as_percent_of_their_mean_size": 2.2}}}]}